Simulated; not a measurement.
{"formula": "La4Ru2Sn", "space_group": "Cc", "property": "Bader charges", "method": {"name": "r²SCAN, with Bader's analysis of the density", "program": "our DFT code", "known_error": "In our tests on over 100 crystals, our DFT code's and VASP's mean charges of an element differed by 0.01 e in the median, and by about 0.3 e at most, in perchlorates, where our DFT code's match a calculation with all the electrons."}, "notes": ["Sites are numbered by element in the order of the structure's list, and are given only where an element's atoms differ by 0.05 e or more.", "A Bader charge is not an oxidation state: in a salt it's usually smaller, and in an alloy it also counts how the atoms share the space.", "Our own script averages the atoms' charges, and gives any maximum of the density on a bond between two like atoms of a non-metal or metalloid to those atoms.", "Electrons between the atoms, as in an electride, count as an atom's unless the density has a maximum there.", "The values leave out spin–orbit coupling."], "structure": {"cell": {"a": 8.8, "b": 15.772, "c": 6.984, "beta": 124.99}, "sites": [["La", "4a", 0, 0.0427, 0], ["La", "4a", 0.0043, 0.4307, 0.2989], ["La", "4a", 0.1127, 0.2048, 0.6102], ["La", "4a", 0.2872, 0.2279, 0.2461], ["Ru", "4a", 0.3226, 0.0963, 0.9731], ["Ru", "4a", 0.4123, 0.3342, 0.6515], ["Sn", "4a", 0.1908, 0.3855, 0.8801]], "relaxed_in": "r²SCAN", "starting_structure": "a calculated one from the Alexandria database"}, "values": {"mean_charges_e": {"La": 1.11, "Ru": -1.6, "Sn": -1.25}, "charges_of_unlike_sites_e": {"La1": 1.13, "La2": 1.16, "La3": 1.07, "La4": 1.09}, "mean_basin_volumes_Å3": {"La": 25.5, "Ru": 30.2, "Sn": 36.1}}, "ground_state": {"method": "r²SCAN", "program": "our DFT code", "energy_above_hull_meV_per_atom": 71, "magnetic_order": "none"}, "run_times": {"this_property": ["Our DFT code, r²SCAN single point with Bader charges (14 atoms, 245 k-points): 33 s on 16 vCPUs (AMD EPYC)."]}}